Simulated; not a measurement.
{"formula": "MgTiSn4", "space_group": "I4/mcm", "property": "electric field gradients and quadrupole couplings", "method": {"name": "r²SCAN", "program": "dft", "known_error": "In our tests on 74 crystals, none a known magnet or with a U, 83 quadrupole couplings lay typically 10% from the measured ones, but small ones can be far off, and in four salts with nearly degenerate d orbitals Fe's Mössbauer splittings were mostly 1.6 to 3 times too large."}, "notes": ["The gradients are for atoms at rest. Vzz is the tensor's principal value of largest size. A coupling is the size of eQVzz/h, for the isotope's tabulated quadrupole moment Q (Stone, IAEA, INDC(NDS)-0833, 2021).", "Spin–orbit coupling is left out, which can move the gradients at and beside Sn. In our tests it moved some heavy elements' by next to nothing, and Bi's in Bi₂Se₃ by over half.", "The gradients are those of the magnetic state, whose order, uneven filling of the orbitals or slight distortion can give a site a gradient or an asymmetry that the structure's symmetry forbids. Where it makes a site's atoms differ, the largest is given. An NQR line leaves out the hyperfine field of that order, which would split it.", "The remaining notes are on the crystal's structure and ground state.", "r²SCAN puts grey tin, the reference for Sn, about 0.1 eV per atom too far below white tin, the metal (against the real difference in Mehl et al., arXiv:2010.07168). So a metal's formation energy can be about 0.1 eV too high for each Sn atom, as our fit to measured intermetallics also finds, with a wide scatter. That changes its energy above the hull only where elemental Sn is a competing phase.", "r²SCAN can give a metal moments that are too large, or that the real one lacks, and can choose the wrong order."], "caution": "Some of these results are doubtful; see the notes after them.", "values": {"sites": {"Mg": {"Vzz_1e21_V_per_m2": -1.6, "asymmetry": 0.0, "isotope": "25Mg", "quadrupole_coupling_size_MHz": 7.72, "highest_NQR_line_MHz": 2.32}, "Ti": {"Vzz_1e21_V_per_m2": 2.21, "asymmetry": 0.0, "Vzz_axis": "along c (towards a neighbouring Mg)", "isotope": "49Ti", "quadrupole_coupling_size_MHz": 13.2, "highest_NQR_line_MHz": 2.83}, "Sn": {"Vzz_1e21_V_per_m2": -22.0, "asymmetry": 0.36}}}, "structure": {"cell": {"a": 6.998, "c": 11.71}, "sites": [["Mg", "4c", 0, 0, 0], ["Ti", "4a", 0, 0, 0.25], ["Sn", "16l", 0.1569, 0.6569, 0.1413]], "relaxed_in": "r²SCAN", "starting_structure": "a calculated one from the Alexandria database"}, "ground_state": {"method": "r²SCAN", "program": "dft", "energy_above_hull_meV_per_atom": 131, "magnetic_order": "antiferromagnetic"}, "notes_on_the_results": {"notes": ["At Mg and Sn, a coarser mesh of k-points may change the gradient by up to a quarter, or by 0.04 × 10²¹ V/m² where it is small."]}, "run_times": {"this_property": ["r²SCAN single point with electric field gradients, 2 runs (24 atoms, spin-polarised): 43 s (150 k-points) and 2.4 min (384 k-points) on 16 vCPUs (Intel Xeon)."]}}